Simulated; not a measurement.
{"series": "Ions by the loss of OMe2 from In(OMe2)X3, in the gas", "what_changes": "the ligand X", "about": "These values are gathered from the members' own records, and the series may have further members that aren't given here. A pair of members is compared in the methods that have both. The methods disagree on it if two put it in opposite orders, each by more than any stated margin, and it's otherwise too close to tell if one is within that margin. Signs are counted likewise. A percentage is null where the mean size is within the margin. Agreement between methods doesn't show that they're right.", "quantities": [{"quantity": "the threshold at 0 K of dissociative ionisation, in eV", "methods_and_checks": ["A threshold is the least energy that an electron has to bring for the parts at rest, with no barrier or resonance calculated, and a negative one means that the step gives out energy. Single points in PySCF, in a triple-zeta basis with diffuse functions (quadruple zeta for CCSD(T)), on ωB97X-D3(BJ) structures, with a shared spin–orbit shift and, unless the value is vertical, zero-point energy. A member may never have been made. Each ion has the lowest form that any start reached. Other isomers weren't searched for, and may lie lower. The check that follows covers only the members that are marked as within it. On 16 measured thresholds of dissociative ionisation (of halomethanes, three hydrides and three carbonyls), ωB97M-V is off by a mean of 0.25 eV (2.1%), which passes the limit of 3% that was set beforehand, as do its trends."], "members": [{"member": "e⁻ + InH3(OMe2) → InH3⁺ (as loosely held pieces) + Me2O + 2 e⁻ (X = H)", "note": "InH3⁺ has 1 stretched or broken In–H bond (2.45 Å). Without the long bond, its pieces are InH2 (Hirshfeld charge +0.85) and H (Hirshfeld charge +0.15). So this value isn't comparable with an intact ion's.", "ωB97M-V": 10.22, "PBE0-D3(BJ)": 9.99, "r²SCAN-D4": 10.09, "B2GP-PLYP-D3(BJ)": 10.08, "CCSD(T)": 10.23}, {"member": "e⁻ + InMe3(OMe2) → InMe3⁺ + Me2O + 2 e⁻ (X = Me)", "ωB97M-V": 8.6, "PBE0-D3(BJ)": 8.37, "r²SCAN-D4": 8.31, "B2GP-PLYP-D3(BJ)": 8.51, "CCSD(T)": 8.67}, {"member": "e⁻ + InF3(OMe2) → InF3⁺ + Me2O + 2 e⁻ (X = F)", "note": "ωB97M-V is 0.36 eV from CCSD(T) for this value, so the main value is unsure.", "ωB97M-V": 14.13, "PBE0-D3(BJ)": 13.88, "r²SCAN-D4": 13.76, "B2GP-PLYP-D3(BJ)": 14.4, "CCSD(T)": 14.49}, {"member": "e⁻ + InCl3(OMe2) → InCl3⁺ + Me2O + 2 e⁻ (X = Cl)", "ωB97M-V": 12.06, "PBE0-D3(BJ)": 11.79, "r²SCAN-D4": 11.8, "B2GP-PLYP-D3(BJ)": 12.08, "CCSD(T)": 12.2}, {"member": "e⁻ + InBr3(OMe2) → InBr3⁺ + Me2O + 2 e⁻ (X = Br)", "ωB97M-V": 11.16, "PBE0-D3(BJ)": 10.91, "r²SCAN-D4": 10.94, "B2GP-PLYP-D3(BJ)": 11.15, "CCSD(T)": 11.28}], "agreement": {"margin": 0.05, "all methods": {"on_each_member's_sign": {"agree": 5, "disagree": 0}, "on_each_pair's_order": {"agree": 10, "disagree": 0}}, "PBE0-D3(BJ) against ωB97M-V": {"on_each_member's_sign": {"agree": 5, "disagree": 0}, "on_each_pair's_order": {"agree": 10, "disagree": 0}, "mean_difference": -0.246, "mean_absolute_difference_as_percent_of_the_mean_size": 2.2, "mean_absolute_difference_in_changes_between_members_as_percent_of_their_mean_size": 0.8}, "r²SCAN-D4 against ωB97M-V": {"on_each_member's_sign": {"agree": 5, "disagree": 0}, "on_each_pair's_order": {"agree": 10, "disagree": 0}, "mean_difference": -0.254, "mean_absolute_difference_as_percent_of_the_mean_size": 2.3, "mean_absolute_difference_in_changes_between_members_as_percent_of_their_mean_size": 4.3}, "B2GP-PLYP-D3(BJ) against ωB97M-V": {"on_each_member's_sign": {"agree": 5, "disagree": 0}, "on_each_pair's_order": {"agree": 10, "disagree": 0}, "mean_difference": 0.01, "mean_absolute_difference_as_percent_of_the_mean_size": 0.9, "mean_absolute_difference_in_changes_between_members_as_percent_of_their_mean_size": 7.2}, "CCSD(T) against ωB97M-V": {"on_each_member's_sign": {"agree": 5, "disagree": 0}, "on_each_pair's_order": {"agree": 10, "disagree": 0}, "mean_difference": 0.14, "mean_absolute_difference_as_percent_of_the_mean_size": 1.2, "mean_absolute_difference_in_changes_between_members_as_percent_of_their_mean_size": 6.0}}}, {"quantity": "the threshold at 0 K of dissociative attachment, with the electron on what remains, in eV", "methods_and_checks": ["A threshold is the least energy that an electron has to bring for the parts at rest, with no barrier or resonance calculated, and a negative one means that the step gives out energy. Single points in PySCF, in a triple-zeta basis with diffuse functions (quadruple zeta for CCSD(T)), on ωB97X-D3(BJ) structures, with a shared spin–orbit shift and, unless the value is vertical, zero-point energy. A member may never have been made. Each ion has the lowest form that any start reached. Other isomers weren't searched for, and may lie lower. Thresholds of attachment aren't checked against measurements."], "members": [{"member": "e⁻ + InH3(OMe2) → InH3⁻ + Me2O (X = H)", "ωB97M-V": 0.06, "PBE0-D3(BJ)": -0.06, "r²SCAN-D4": -0.08, "B2GP-PLYP-D3(BJ)": 0.13, "CCSD(T)": 0.06}, {"member": "e⁻ + InMe3(OMe2) → InMe3⁻ + Me2O (X = Me)", "ωB97M-V": 0.33, "PBE0-D3(BJ)": 0.23, "r²SCAN-D4": 0.19, "B2GP-PLYP-D3(BJ)": 0.35, "CCSD(T)": 0.3}, {"member": "e⁻ + InF3(OMe2) → InF3⁻ + Me2O (X = F)", "ωB97M-V": -1.28, "PBE0-D3(BJ)": -1.38, "r²SCAN-D4": -1.37, "B2GP-PLYP-D3(BJ)": -1.25, "CCSD(T)": -1.2}, {"member": "e⁻ + InCl3(OMe2) → InCl3⁻ + Me2O (X = Cl)", "ωB97M-V": -1.38, "PBE0-D3(BJ)": -1.48, "r²SCAN-D4": -1.51, "B2GP-PLYP-D3(BJ)": -1.34, "CCSD(T)": -1.32}, {"member": "e⁻ + InBr3(OMe2) → InBr3⁻ + Me2O (X = Br)", "ωB97M-V": -1.46, "PBE0-D3(BJ)": -1.56, "r²SCAN-D4": -1.6, "B2GP-PLYP-D3(BJ)": -1.41, "CCSD(T)": -1.41}], "agreement": {"margin": 0.05, "all methods": {"on_each_member's_sign": {"agree": 4, "disagree": 1}, "on_each_pair's_order": {"agree": 10, "disagree": 0}}, "PBE0-D3(BJ) against ωB97M-V": {"on_each_member's_sign": {"agree": 4, "disagree": 1}, "on_each_pair's_order": {"agree": 10, "disagree": 0}, "mean_difference": -0.104, "mean_absolute_difference_as_percent_of_the_mean_size": 11.5, "mean_absolute_difference_in_changes_between_members_as_percent_of_their_mean_size": 0.8}, "r²SCAN-D4 against ωB97M-V": {"on_each_member's_sign": {"agree": 4, "disagree": 1}, "on_each_pair's_order": {"agree": 10, "disagree": 0}, "mean_difference": -0.128, "mean_absolute_difference_as_percent_of_the_mean_size": 14.2, "mean_absolute_difference_in_changes_between_members_as_percent_of_their_mean_size": 2.2}, "B2GP-PLYP-D3(BJ) against ωB97M-V": {"on_each_member's_sign": {"agree": 5, "disagree": 0}, "on_each_pair's_order": {"agree": 10, "disagree": 0}, "mean_difference": 0.042, "mean_absolute_difference_as_percent_of_the_mean_size": 4.7, "mean_absolute_difference_in_changes_between_members_as_percent_of_their_mean_size": 2.4}, "CCSD(T) against ωB97M-V": {"on_each_member's_sign": {"agree": 5, "disagree": 0}, "on_each_pair's_order": {"agree": 10, "disagree": 0}, "mean_difference": 0.032, "mean_absolute_difference_as_percent_of_the_mean_size": 4.9, "mean_absolute_difference_in_changes_between_members_as_percent_of_their_mean_size": 5.6}}}]}